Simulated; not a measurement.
{"formula": "VTe3", "space_group": "P2_1/m", "property": "relaxed structure and formation energy", "method": {"name": "r²SCAN+rVV10", "program": "dft", "known_error": "On crystals of molecules or chains in our tests, it missed measured formation enthalpies by 0.07 eV per atom and volumes by 3% on average. Its competing phases and elements may have used any of our builds. Put on one zero, their energies agreed within 0.13 meV per atom in nine of ten, but about one magnetic run in fifty ended in another state."}, "notes": ["DFT took every step of the relaxation. No distortion of lower symmetry was looked for, except any that an order of spins or orbitals brings, so the crystal may be unstable against one.", "The values with spin–orbit coupling rest on a further run, with no atom moved and the spins started along c. All the others leave it out.", "The hull is built from a list of measured and predicted phases of these elements, in the same method. Most of those were relaxed by a learned potential and then loosely by DFT, which in a few left the potential's cell as it was.", "In our tests the cohesive energies of 22 transition metals missed by 0.4 eV per atom on average, and a compound carries its elements' errors in proportion.", "The states at the Fermi level are averaged over about 0.1 eV.", "A label such as Te1 counts that element's sites, in the structure's order.", "The formation energy is relative to bcc V and trigonal Te.", "A non-collinear magnetic order, of which none was calculated, may be lower.", "r²SCAN+rVV10 can give a metal moments that are too large, or that the real one lacks, and can choose the wrong order."], "caution": "Some of these results are doubtful; see the notes after them.", "structure": {"cell": {"a": 6.096, "b": 3.679, "c": 10.143, "beta": 101.05}, "sites": [["V", "2e", 0.2575, 0.25, 0.3341], ["Te", "2e", 0.051, 0.25, 0.7972], ["Te", "2e", 0.6297, 0.25, 0.8517], ["Te", "2e", 0.707, 0.25, 0.4577]], "relaxed_in": "r²SCAN+rVV10", "before_relaxation": {"source": "a calculated one from the Alexandria database", "space_group": "P2_1/m", "cell": {"a": 6.225, "b": 3.583, "c": 10.308, "beta": 107.17}, "sites": [["V", "2e", 0.2434, 0.25, 0.3255], ["Te", "2e", 0.0802, 0.25, 0.8094], ["Te", "2e", 0.6196, 0.25, 0.8358], ["Te", "2e", 0.7052, 0.25, 0.4635]]}}, "values": {"formation_energy_eV_per_atom": -0.275, "energy_above_hull_meV_per_atom": 135, "cohesive_energy_eV_per_atom": 3.39, "band_gap_eV": 0.0, "states_at_fermi_level_per_eV_per_atom": 0.44, "unenhanced_sommerfeld_coefficient_mJ_per_K2_per_mol_of_atoms": 1.04, "density_g_per_cm3": 6.45, "volume_Å3_per_atom": 27.9, "magnetic_order": "antiferromagnetic", "kind_of_order_is_decided_in_this_method": true, "net_moment_μB_per_formula_unit": 0.0, "formation_energy_with_spin_orbit_eV_per_atom": -0.273, "band_gap_with_spin_orbit_eV": 0.0, "states_at_fermi_level_with_spin_orbit_per_eV_per_atom": 0.44, "dimensions_of_bonding": 1, "is_polar": false, "nearest_neighbours_Å": {"Te–Te": 2.73, "V–Te": 2.78}, "neighbours": {"V": "8 Te (7 at 2.78 to 2.81 and 1 at 3.80 Å) and 2 V at 3.68 Å", "Te1": "1 Te at 2.73 Å and 2 V at 2.78 Å", "Te2": "1 Te at 2.73 Å and 2 V at 2.81 Å", "Te3": "4 V (2 at 2.78, 1 at 2.79 and 1 at 3.80 Å)"}, "lowest_mixture_of_other_formulas": [{"formula": "VTe2", "space_group": "Pa-3", "share_of_atoms": 0.75, "formation_energy_eV_per_atom": -0.547, "structure_is_by_analogy": true}, {"formula": "Te", "share_of_atoms": 0.25}], "energy_above_that_mixture_meV_per_atom": 135, "lower_form_from_a_second_start": {"space_group": "P-1", "cell": {"a": 6.929, "b": 7.212, "c": 9.946, "alpha": 79.45, "beta": 72.74, "gamma": 75.11}, "sites": [["V", "2i", 0.244, 0.0942, 0.3321], ["V", "2i", 0.2451, 0.6188, 0.3323], ["Te", "2i", 0.1716, 0.4231, 0.1411], ["Te", "2i", 0.1783, 0.3159, 0.5537], ["Te", "2i", 0.1807, 0.8165, 0.5619], ["Te", "2i", 0.1866, 0.9216, 0.1309], ["Te", "2i", 0.4317, 0.1984, 0.7684], ["Te", "2i", 0.4553, 0.6904, 0.7786]]}}, "notes_on_the_results": {"notes": ["Through its 8 Te, V shares faces with 2 V, edges with 4 V, and corners with 2 V.", "The strongest bonds, judged by their lengths, form chains, and the shortest contact between those is Te–Te at 3.46 Å.", "Started from a learned potential's guess instead, DFT relaxes the crystal into another form, with space group P-1 and 28.48 Å³ per atom, which is 17 meV per atom lower. That form is antiferromagnetic, with moments of up to 1.59 μB within atomic spheres.", "Neighbours in that form: V1 and V2 have 7 Te at 2.71 to 2.83 Å. Te1 and Te4 have 2 V at 2.71 to 2.79 Å and 1 Te at 2.81 to 2.97 Å. Te2 has 3 V (1 at 2.76, 1 at 2.82 and 1 at 2.83 Å) and 1 Te at 3.03 Å. Te3 has 3 V (2 at 2.76 and 1 at 2.78 Å) and 1 Te at 3.15 Å. Te5 has 2 V at 2.73 and 2.74 Å and 2 Te at 2.97 and 3.03 Å. Te6 has 2 V at 2.76 and 2.77 Å and 2 Te at 2.81 and 3.15 Å. The shortest V–V distance is 3.43 Å.", "In that form the strongest bonds, judged by their lengths, form layers, and the shortest contact between those is Te–Te at 3.90 Å.", "The other values and the later notes are of the crystal, and not of that form.", "Another structure of this formula, one built by analogy with a form of CrTe₃, in space group P2_1/c, lies 78 meV per atom below the crystal. That structure has a formation energy of −0.353 eV per atom and 28.6 Å³ per atom, and is listed with 32 atoms in its primitive cell. On its own mesh of k-points, that structure's gap is 0.5 eV in r²SCAN+rVV10 (a full calculation may find another magnetic order, and a gap that differs by about 1 eV).", "In its magnetic order, a distortion shifts atoms by up to 0.01 Å, which is averaged out in the structure that is given."]}, "run_times": {"relaxation_and_ground_state": ["The learned potential PET-OMat, first guess at the structure, which DFT may not use (8 atoms): 9 s on 4 vCPUs (AMD EPYC).", "r²SCAN+rVV10 single point, 4 runs (8 atoms): from 12 s (150 k-points, light settings) to 16 s (48 k-points, spin-polarised) on 4 vCPUs (AMD EPYC), summing to 54 s.", "r²SCAN+rVV10 single point, 52 runs (spin-polarised): from 7 s (8 atoms, 160 k-points, light settings) to 2.4 min (16 atoms, 240 k-points) on 16 vCPUs (AMD EPYC), summing to 16 min.", "r²SCAN+rVV10 relaxation, 29 runs: from 13 s (8 atoms, 72 k-points, spin-polarised, 5 steps) to 5.6 min (32 atoms, 60 k-points, spin-polarised, 21 steps) on 16 vCPUs (AMD EPYC), summing to 53 min.", "r²SCAN+rVV10 single point with band energies (16 atoms, 240 k-points, bands at 292 k-points, spin-polarised): 1.9 min on 16 vCPUs (AMD EPYC).", "r²SCAN+rVV10 single point with density of states (16 atoms, 48 k-points, 384-point k-mesh for the density of states, spin-polarised): 50 s on 16 vCPUs (AMD EPYC).", "r²SCAN+rVV10+SOC single point with density of states (16 atoms, 48 k-points, 384-point k-mesh for the density of states): 3.6 min on 16 vCPUs (AMD EPYC).", "Together these used 20 vCPU-hours."]}}